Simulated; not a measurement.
{"formula": "Tc(CO)3(OH)·H2O", "space_group": "I-4", "property": "spin–orbit splittings at the band edges", "method": {"name": "r²SCAN with spin–orbit coupling", "program": "dft", "known_error": "In our tests on 11 semiconductors with no atom heavier than tellurium, r²SCAN's split-off energies were typically 5% under the measured ones (in Carrier and Wei, arXiv:cond-mat/0403409), while its gaps are usually too narrow, and its spin splittings have had only one test against measurement (Sakano et al., arXiv:1205.3005)."}, "notes": ["The bands, and so the gap, were made self-consistent with spin–orbit coupling, with no atom moved.", "Coordinates of k are in the reciprocal axes of the conventional cell.", "The remaining notes are on the crystal's structure and ground state.", "In a crystal of molecules, the gap in r²SCAN+rVV10 was typically 35 to 45% narrower than by G₀W₀ in our tests."], "structure": {"cell": {"a": 11.473, "c": 8.718}, "sites": [["Tc", "8g", 0.035, 0.1473, 0.1356], ["H", "8g", 0.0149, 0.2986, 0.6374], ["H", "8g", 0.0361, 0.1835, 0.8306], ["H", "8g", 0.0717, 0.3848, 0.7508], ["C", "8g", 0.0255, 0.165, 0.3497], ["C", "8g", 0.0388, 0.7061, 0.1198], ["C", "8g", 0.1783, 0.2264, 0.1415], ["O", "8g", 0.0067, 0.3293, 0.7403], ["O", "8g", 0.0274, 0.1114, 0.8894], ["O", "8g", 0.0154, 0.1804, 0.48], ["O", "8g", 0.0815, 0.6156, 0.1066], ["O", "8g", 0.2271, 0.7675, 0.3526]], "relaxed_in": "r²SCAN+rVV10", "starting_structure": "a measured one from the Crystallography Open Database"}, "values": {"r²SCAN_gap_without_the_coupling_eV": 3.29, "r²SCAN_gap_with_the_coupling_eV": 3.26, "valence_top_at": "near k = (0.42, 0.25, 0)", "conduction_bottom_at": "zone-boundary point k = (0.5, 0.5, 0)", "valence_spin_splitting_meV": 31, "valence_spin_splitting_coefficient_α_eV_Å": 0.12, "conduction_spin_splitting_meV": 0, "conduction_spin_splitting_coefficient_α_eV_Å": "under 0.05"}, "ground_state": {"method": "r²SCAN+rVV10", "program": "dft", "energy_above_hull_meV_per_atom": 107, "magnetic_order": "none"}, "notes_on_the_results": {"notes": ["Without the coupling, neither edge is a threefold level that lies clear of the other bands, so no split-off energy is given.", "Spins at the valence edge: the band's two branches lie 31 meV apart. The edge lies 0.144 Å⁻¹ from the zone-boundary point k = (0.5, 0.5, 0), where time reversal makes them meet, and 7.4 meV higher than the band there. Near that point they part by 2αk, with a linear coefficient α of 0.12 eV Å along [1 2 0] and next to nothing across it. The spins keep mostly to one axis, roughly along [0 1 0]. Their component along it makes up 100% of their squared length, with each direction of k weighted by its splitting squared. The points that are equivalent to it, or nearly, have other axes, and over them all the share is 50%. Rashba's pattern makes up 8% of the spins' squared length, with the same weights.", "Spins at the conduction edge: the band's two branches lie within 1 meV of each other. Near the zone-boundary point k = (0.5, 0.5, 0) they have no splitting that is linear in k, or one with a coefficient under 0.05 eV Å. The fit gives about 0.033, which is too small to be resolved here.", "The remaining notes are on the crystal's structure and ground state.", "Its volume ends 9% smaller than in the measured structure from which it began. The calculation leaves out thermal and zero-point expansion."]}, "run_times": {"this_property": ["r²SCAN single point (48 atoms, 3×3×3 k-mesh): 32 s on 4 vCPUs (Intel Xeon).", "r²SCAN single point (48 atoms, 96 k-points): 29 s on 16 vCPUs (Intel Xeon).", "r²SCAN single point with band energies, 2 runs (48 atoms, 3×3×3 k-mesh, bands at 28 k-points): 11 to 16 s each on 16 vCPUs (AMD EPYC).", "r²SCAN+SOC single point with band energies (48 atoms, 3×3×3 k-mesh, with a search for the band edges over many further k-points): 53 s on 16 vCPUs (AMD EPYC).", "Together these used 31 vCPU-minutes."]}}